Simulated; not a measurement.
{"formula": "Tl2HgSnSe4", "space_group": "I-42m", "property": "piezoelectric response", "method": {"name": "r²SCAN+rVV10, from the Berry phases and stresses of strained cells, the Born charges and the vibrations at Γ, at 0 K, with the response to a field in r²SCAN", "program": "dft", "known_error": "In our tests of r²SCAN on three crystals like wurtzite, d₃₃ was 2 to 20% from the measured one, and a soft crystal's coefficients, or those whose electrons' and atoms' parts largely cancel, can be much further off."}, "notes": ["The coefficients are the independent ones of one domain, in Voigt's notation, with x along a and y in the plane of a and b. e is for a held strain, and d for a free crystal. Both change sign in the inverted crystal.", "The values leave out spin–orbit coupling.", "The remaining notes are on the crystal's structure and ground state.", "Without spin–orbit coupling, a narrow gap in r²SCAN+rVV10 of a compound of Sb, Te, Hg or Tl can be too wide as well as too narrow."], "structure": {"cell": {"a": 8.029, "c": 6.931}, "sites": [["Tl", "4c", 0, 0.5, 0], ["Hg", "2a", 0, 0, 0], ["Sn", "2b", 0, 0, 0.5], ["Se", "8i", 0.1749, 0.1749, 0.2681]], "relaxed_in": "r²SCAN+rVV10", "starting_structure": "a calculated one from the Materials Project"}, "values": {"largest_longitudinal_e_C_per_m2": 0.28, "largest_longitudinal_d_pC_per_N": 10.7, "largest_shear_d_pC_per_N": 19.6, "size_of_hydrostatic_d_pC_per_N": 0.0, "largest_longitudinal_g_mV_m_per_N": 45.4, "largest_thickness_coupling_k2_percent": 0.7, "largest_shear_thickness_coupling_k2_percent": 2.1, "largest_clamped_film_e31f_C_per_m2": 0.31, "largest_harvesting_figure_GPa": 0.46, "e_C_per_m2": {"e14": 0.23, "e36": 0.25}, "d_pC_per_N": {"d14": 18.1, "d36": 19.6}, "elastic_constants_GPa": {"C11": 47.6, "C12": 20.3, "C13": 19.1, "C33": 72.6, "C44": 12.9, "C66": 12.9}}, "ground_state": {"method": "r²SCAN+rVV10", "program": "dft", "energy_above_hull_meV_per_atom": 0, "magnetic_order": "none"}, "notes_on_the_results": {"notes": ["The longitudinal e is largest in size along (x, y, z) = (0.58, 0.58, 0.58), at +0.28 C/m². Of that, −0.10 comes from the electrons with the atoms held, and +0.38 from the atoms' shifts.", "A plate's most nearly longitudinal thickness vibration has a coupling k² of up to 0.7%, with the plate's normal along (x, y, z) = (0.61, 0.61, 0.51). Along it, the static permittivity with the cell held is 25.7, and the stiffness against stretching is 48 GPa. A shear thickness vibration's k² is up to 2.1%, with the normal along the lattice's [110]. Its motion is along (x, y, z) = (0.00, 0.00, 1.00), with an e of 0.23 C/m² in size and a stiffness at zero field of 12.9 GPa. The static permittivity along that normal is 22.1.", "In a film that its substrate holds in the plane, the transverse coefficient e₃₁,f, which is the charge on its faces for a stretch in the plane, is up to 0.31 C/m² in size, with the film's normal along (x, y, z) = (0.50, 0.77, 0.39). With that normal, e₃₁,f is −0.31 C/m² for a stretch along (x, y, z) = (−0.57, −0.05, 0.82), against −0.15 for one across that. Of the −0.31, +0.15 comes from the electrons with the atoms held, and −0.46 from the atoms' shifts, to which the vibration at 96 cm⁻¹ (83% Se and 14% Sn, by kinetic energy) gives −0.30. The harvesting figure e₃₁,f²/ε is up to 0.46 GPa, with the normal along (x, y, z) = (0.48, 0.79, 0.37), where the film's relative permittivity is 24.2.", "In size, the largest longitudinal d is 10.7 pC/N, along (x, y, z) = (0.58, 0.58, 0.58). The largest voltage coefficient g of a plate with electrodes on its faces, which is d over the free crystal's permittivity, both along its normal, is 45.4 mV m/N, along (x, y, z) = (0.61, 0.61, 0.52). The largest shear coefficient of any cut is 19.6 pC/N in size, with the field along c, and the shear in the plane normal to the field. The crystal isn't polar, so an equal pressure on all sides gives no polarisation."]}, "run_times": {"this_property": ["r²SCAN+rVV10 finite-difference Γ-point phonons with their ground state, 2 runs (8 atoms): 47 s (5×5×5 k-mesh) and 1.9 min (360 k-points) on 16 vCPUs (AMD EPYC).", "r²SCAN DFPT permittivity and Born charges with their ground state (8 atoms, 5×5×5 k-mesh, 7×7×7 k-mesh for the density and further k-points of its own for the field's response): 2.6 min on 4 vCPUs (Intel Xeon 6975P-C).", "r²SCAN+rVV10 single point with Berry-phase polarisation, 3 runs (8 atoms, 7×7×7 k-mesh): 23 to 32 s each on 4 vCPUs (AMD EPYC), summing to 87 s.", "r²SCAN+rVV10 single point with Berry-phase polarisation, 2 runs (8 atoms, 7×7×7 k-mesh): 17 s each on 16 vCPUs (AMD EPYC).", "Together these used 67 vCPU-minutes."]}}